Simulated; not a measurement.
{"formula": "W2Mn3Fe", "space_group": "R-3m", "property": "electric field gradients and quadrupole couplings", "method": {"name": "r²SCAN", "program": "dft", "known_error": "In our tests on 74 crystals, none a known magnet or with a U, 83 quadrupole couplings lay typically 10% from the measured ones, but small ones can be far off, and in four salts with nearly degenerate d orbitals Fe's Mössbauer splittings were mostly 1.6 to 3 times too large."}, "notes": ["The gradients are for atoms at rest. Vzz is the tensor's principal value of largest size. A coupling is the size of eQVzz/h, for the isotope's tabulated quadrupole moment Q (Stone, IAEA, INDC(NDS)-0833, 2021).", "Spin–orbit coupling is left out, which can move the gradients at and beside W. In our tests it moved some heavy elements' by next to nothing, and Bi's in Bi₂Se₃ by over half.", "We haven't compared a gradient at W with measurement, so the known error doesn't cover it.", "The remaining notes are on the crystal's structure and ground state.", "r²SCAN puts the magnetic metals Cr, Fe and Co too low in energy beside many of their compounds, so one that has been made can seem unstable, most of all where that element is among its competing phases.", "r²SCAN can give a metal moments that are too large, or that the real one lacks, and can choose the wrong order."], "caution": "Some of these results are doubtful; see the notes after them.", "values": {"sites": {"W": {"Vzz_1e21_V_per_m2": -1.96, "asymmetry": 0.67}, "Mn": {"Vzz_1e21_V_per_m2": -1.09, "asymmetry": 0.33, "isotope": "55Mn", "quadrupole_coupling_size_MHz": 8.73, "highest_NQR_line_MHz": 2.57}, "Fe": {"Vzz_1e21_V_per_m2": -2.63, "asymmetry": 0.14}}}, "structure": {"cell": {"a": 4.79, "c": 11.621}, "sites": [["W", "6c", 0, 0, 0.3751], ["Mn", "9d", 0.5, 0, 0.5], ["Fe", "3a", 0, 0, 0]], "relaxed_in": "r²SCAN", "starting_structure": "a calculated one from the Alexandria database"}, "ground_state": {"method": "r²SCAN", "program": "dft", "energy_above_hull_meV_per_atom": 142, "magnetic_order": "antiferromagnetic"}, "notes_on_the_results": {"notes": ["By Löwdin's projections, Mn's d orbitals hold 5.85 electrons, and dxy + dx²−y² − (dxz + dyz)/2 − dz² is −0.07, with z along the axis of Vzz. These counts move charge from anions to cations, so they compare only between sites with like neighbours, and to about 0.03 electron. A positive imbalance makes Vzz more positive, but uneven p orbitals, which aren't counted, often outweigh it.", "At W and Fe, a coarser mesh of k-points may change the gradient by up to a quarter, or by 0.04 × 10²¹ V/m² where it is small.", "The gradients are those of the magnetic state, whose order, uneven filling of the orbitals or slight distortion can give a site a gradient or an asymmetry that the structure's symmetry forbids. Where it makes a site's atoms differ, the largest is given. Vzz runs from −1.09 to −0.39 at Mn and from −1.96 to +1.50 at W. An NQR line leaves out the hyperfine field of that order, which would split it.", "The remaining notes are on the crystal's structure and ground state.", "Another structure of this formula, one from OQMD in space group P6_3/mmc, lies 25 meV per atom below the crystal.", "In its magnetic order, a distortion strains the crystal by up to 0.6% and shifts atoms by up to 0.06 Å, which is averaged out in the structure that is given."]}, "run_times": {"this_property": ["r²SCAN single point with electric field gradients, 2 runs (12 atoms, spin-polarised): 97 s (605 k-points) and 2.8 min (1,200 k-points) on 16 vCPUs (Intel Xeon).", "r²SCAN single point (12 atoms, 605 k-points, spin-polarised): 2.1 min on 16 vCPUs (Intel Xeon).", "Together these used 1.8 vCPU-hours."]}}